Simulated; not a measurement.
{"formula": "Ba2RhO3F", "space_group": "P4/nmm", "property": "lattice thermal conductivity", "of": {"temperature_K": 300}, "method": {"name": "the phonons' Boltzmann equation with three-phonon, four-phonon and isotope scattering but none by electrons, and wave-like tunnelling between branches, on forces from r²SCAN", "program": "The DFT code, phono3py 4.13 and FourPhonon 1.3, with our own scripts for the force constants", "known_error": "In our test of r²SCAN near 300 K on 44 crystals that are bonded in three dimensions, it lay typically 13% above single crystals' measured values and 50% above polycrystals', and one in ten was off by a factor of 2. None of those was a metal or a magnet, or held hydrogen."}, "notes": ["The crystal is taken as perfectly ordered, and any mixing of its elements on one kind of site, as in a solid solution, would usually lower the conductivity, and greatly if their masses differ widely.", "The conductivity is a mean over directions, for the perfect lattice as it is at 0 K, whether or not that survives to this temperature.", "The force constants were fitted to the forces in 72 randomly displaced supercells, without the long-range forces of Born charges, which need a gap.", "In r²SCAN the crystal has no gap, or one of under 0.1 eV. Heat that electrons carry, which is most of a good metal's, is left out, and so is their scattering of phonons. In our test, InAs, InSb and black phosphorus, whose calculated gaps are under 0.1 eV, came within 13% of their measured conductivities. Cu, TiC and θ-TaN came within 15% of the lattice's part in published calculations that have that scattering, but W was 4 times as high. Al was about 2 to 3.5 times as high as published even without it. TiN, HfN, TaC and NbC, which were checked for their high values, were 4 to 9 times as high as published lattice parts.", "The strongest bonds set the cubic forces' share, which says little of a loosely held atom.", "The carriers' medians are weighted by the heat that each mode carries, and that of the free path needn't be the product of the other two. These medians follow whichever modes still carry the heat, so more scattering can raise them.", "The carriers' speed along a direction is only its part that way, and the figures that name no direction are of the mean.", "Branches are counted from the lowest at each wavevector.", "The phonons' mesh has 507 wavevectors, and a listed mode's share of the heat is that of all its equivalent wavevectors together. The modes nearest Γ also stand for the longer waves that the mesh misses, so their shares, and those of the lowest frequencies, depend on the mesh.", "Tunnelling between branches is in the conductivity, and is left out of the shares of the heat and of the medians.", "An element's sites are numbered in the order in which the structure lists them.", "The heat capacity and the diffusivity too are the vibrations' alone.", "The supercells' electrons are smeared by 0.2 eV, which weakens any anomaly that comes from the Fermi surface.", "Wavevectors q are in the reciprocal axes of the conventional cell."], "caution": "The crystal's structure or ground state is in some doubt; see the notes after the results.", "values": {"conductivity_W_per_m_K": 3.1, "conductivity_by_axis_W_per_m_K": {"a": 4.0, "b": 4.0, "c": 1.2}, "isotopically_pure_conductivity_W_per_m_K": 3.1, "conductivity_in_100_nm_grains_W_per_m_K": 2.4, "conductivity_by_axis_within_one_100_nm_grain_W_per_m_K": {"a": 3.1, "b": 3.1, "c": 0.88}, "frequency_below_which_heat_is_carried_in_100_nm_grains_cm-1": {"50%": 71, "90%": 375}, "percent_of_heat_by_the_lowest_three_branches_in_100_nm_grains": 43, "lattice_thermal_diffusivity_mm2_per_s": 1.4, "isochoric_heat_capacity_MJ_per_m3_K": 2.25, "heat_carriers": {"median_free_path_nm": 19, "median_speed_km_per_s": 2.3, "median_lifetime_ps": 7.6, "percent_of_heat_capacity_that_carries_half_the_heat": 1.2}, "heat_carriers_along_the_best_direction": {"median_speed_km_per_s": 2.0, "median_lifetime_ps": 5.5, "percent_of_heat_capacity_that_carries_half_the_heat": 0.9}, "heat_carriers_along_the_worst_direction": {"median_speed_km_per_s": 1.3, "median_lifetime_ps": 11, "percent_of_heat_capacity_that_carries_half_the_heat": 0.24}, "frequency_below_which_heat_is_carried_cm-1": {"50%": 52, "90%": 263}, "percent_of_heat_by_frequency_cm-1": {"0 to 100": 76, "100 to 200": 11, "200 to 300": 3, "300 to 400": 2, "400 to 500": 0, "500 to 600": 7}, "percent_of_heat_by_branch": {"1": 22, "2": 16, "3": 16, "4": 7, "5": 8, "6": 3, "7 to 42": 29}, "modes_that_carry_the_most_heat": [{"branch": 3, "at": "q = (1/13, 0, 0)", "equivalent_wavevectors": 4, "frequency_cm-1": 35, "speed_km_per_s": 5.3, "lifetime_ps": 30, "percent_of_heat": 6.9}, {"branch": 1, "at": "q = (1/13, 0, 0)", "equivalent_wavevectors": 4, "frequency_cm-1": 14, "speed_km_per_s": 2.2, "lifetime_ps": 140, "percent_of_heat": 5.7}, {"branch": 5, "at": "q = (1/13, 0, 1/3)", "equivalent_wavevectors": 8, "frequency_cm-1": 49, "speed_km_per_s": 3.7, "lifetime_ps": 11, "percent_of_heat": 2.7}, {"branch": 1, "at": "q = (1/13, 0, 1/3)", "equivalent_wavevectors": 8, "frequency_cm-1": 22, "speed_km_per_s": 2.3, "lifetime_ps": 26, "percent_of_heat": 2.4}, {"branch": 1, "at": "q = (1/13, 1/13, 0)", "equivalent_wavevectors": 4, "frequency_cm-1": 19, "speed_km_per_s": 2.2, "lifetime_ps": 58, "percent_of_heat": 2.0}, {"branch": 3, "at": "q = (1/13, 1/13, 0)", "equivalent_wavevectors": 4, "frequency_cm-1": 46, "speed_km_per_s": 4.9, "lifetime_ps": 12, "percent_of_heat": 2.0}, {"branch": 2, "at": "q = (1/13, 1/13, 1/3)", "equivalent_wavevectors": 8, "frequency_cm-1": 32, "speed_km_per_s": 2.7, "lifetime_ps": 17, "percent_of_heat": 2.0}, {"branch": 5, "at": "q = (1/13, 1/13, 1/3)", "equivalent_wavevectors": 8, "frequency_cm-1": 56, "speed_km_per_s": 3.9, "lifetime_ps": 8.2, "percent_of_heat": 1.9}], "heat_capacity_weighted_anharmonic_linewidth_percent_of_frequency": 3.3, "cubic_forces_at_classical_thermal_displacements_percent_of_harmonic": 20, "four_phonon_percent_of_heat_carrying_phonons_scattering": 12, "tunnelling_percent_of_conductivity": 8}, "structure": {"origin_choice": 2, "cell": {"a": 4.052, "c": 13.689}, "sites": [["Ba", "2c", 0.25, 0.25, 0.1063], ["Ba", "2c", 0.25, 0.25, 0.3777], ["Rh", "2c", 0.25, 0.25, 0.7696], ["O", "2c", 0.25, 0.25, 0.9141], ["O", "4f", 0.75, 0.25, 0.2531], ["F", "2c", 0.25, 0.25, 0.58]], "relaxed_in": "r²SCAN", "starting_structure": "a calculated one from the Open Quantum Materials Database"}, "ground_state": {"method": "r²SCAN", "program": "dft", "energy_above_hull_meV_per_atom": 58, "magnetic_order": "none"}, "notes_on_the_results": {"notes": ["The conductivity would be 16% higher without four-phonon scattering, and 2% lower in the relaxation-time approximation.", "Our own correction for the longest sound waves, which phono3py's mesh samples poorly, gives 11% of the conductivity.", "The grains' walls are taken to scatter every phonon. The conductivity in grains includes 0.25 W/(m K) of tunnelling, which was calculated again with the walls' scattering added to the modes' widths. The values by axis within one grain include tunnelling.", "Tunnelling isn't calculated again for the mean values without four-phonon scattering and with one isotope of each element, but is held at 0.25 W/(m K).", "By the fitted force constants, the lowest optical mode at Γ is 40 cm⁻¹, moving the atoms mostly perpendicular to c, with 61% of its kinetic energy on Ba (42% on Ba2 and 19% on Ba1), 25% on Rh and 10% on O; and the lowest mode of the waves that double the cell, at Z, is 18 cm⁻¹, moving the atoms mostly perpendicular to c, with 62% of its kinetic energy on Ba (39% on Ba1 and 23% on Ba2), 24% on Rh and 12% on O. Under 40 cm⁻¹ the fit can be off by tens of cm⁻¹, and can hide a weak instability. A mode can be low because its atoms are heavy, so these shares needn't show which atom is held most loosely.", "A separate calculation of its harmonic spectrum, by frozen waves, found no imaginary mode at its own wavevectors.", "The remaining notes are on the crystal's structure and ground state.", "In r²SCAN, a gap as narrow as this crystal's is often half the real one, or less."]}, "run_times": {"this_property": ["Drawing of randomly displaced supercells: 1 s on 4 vCPUs (AMD EPYC).", "r²SCAN single point, 76 runs: from 11 s (42 atoms, 24 k-points) to 83 s (70 atoms, 48 k-points) on 16 vCPUs, summing to 50 min.", "phono3py and FourPhonon, phonon Boltzmann transport with three-phonon scattering and randomly sampled four-phonon processes, after a fit of force constants to given forces (14 atoms, 507 three-phonon q-points): 2.8 min on 16 vCPUs (AMD EPYC).", "Together these used 14 vCPU-hours."]}}